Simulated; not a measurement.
{"material": "R-3m As(0001) on P4/mbm Hf₃Si₂(110)", "family": "joints between two conductors", "design": {"substrate": "Hf3Si2", "film": "As", "fit": 1}, "method": "One abrupt interface between two stoichiometric slabs in vacuum, at 0 K, with the film strained to the substrate. Each crystal was relaxed beforehand in r²SCAN+rVV10 in VASP. The learned potential PET-MAD ranked its faces and endings, and with D3 chose the arrangement, and but for a ferromagnet set the film's thinning and inner displacements and each slab's far face, which DFT holds as they are. r²SCAN+rVV10 in our DFT code (PAW, 480 eV, dipole correction) relaxed up to 6 Å on each side of the interface, and the same atoms of each slab alone, for up to three pairs of endings. The values are those of the pair with the highest work of separation less what its two cuts cost in the potential.", "check_against_measurements": {"summary": "The works were compared with published values for 30 pairs. The 6 pairs of solid elements, whose values rest on estimated surface energies, were 0.27 J/m² off (root mean square), but the 24 of a metal on a carbide, nitride or boride, mostly measured as liquid drops and then raised by 28% (the median by which the solid metals' calculated surface energies exceed their liquids' measured surface tensions), were 1.3 J/m² too high on average, and their differences hardly beat predicting none (1.15 against 1.26 J/m²). The work functions of 41 faces, nearly all of elements, were 0.31 eV off, and 0.11 eV too low on average. Works between other compounds, and the distance, are unchecked. About a fifth of the library was added after this comparison: most of its magnets, ordered alloys and semimetals, every crystal of over 24 atoms, and those with Pr, Nd or a noble gas.", "properties": {"work of separation": {"bar": "missed, with an error in a change of 1.18 J/m², against a bar of 0.45 and 1.44 for predicting no change", "least_change_taken_as_resolved": "1.45 J/m²"}, "contact potential": {"bar": "missed, with an error in a change of 0.41 eV, against a bar of 0.30 and 0.82 for predicting no change", "least_change_taken_as_resolved": "0.45 eV"}}}, "warnings": ["Nothing tests whether the two crystals would react, or whether this interface could be grown. Other faces, endings or oxygen contents can give very different values."], "caution": "Some of these results are doubtful; see the notes after them.", "substrate": {"formula": "Hf3Si2", "space_group": "P4/mbm", "lattice_lengths_A": [6.986, 6.986, 3.644], "face": "(110)", "cells_in_the_ending": 1, "outer_planes_before_relaxing": "Hf, Hf₂ at 0.8 Å, Hf at 1.5 Å, Si at 2.0 Å", "bare_work_function_eV": 4.16}, "film": {"formula": "As", "space_group": "R-3m", "lattice_lengths_A": [3.765, 3.765, 10.711], "face": "(0001)", "cells_in_the_ending": 1, "outer_planes_before_relaxing": "As, As at 1.3 Å", "bare_work_function_eV": 4.41}, "fit": "6 cells of As(0001) on 2 of Hf₃Si₂(110), with [1-210] along [001], in 72.0 Å² and 108 atoms; the film is strained by +1.0% and −3.2% in the plane and +2.7% along its normal", "values": {"work_of_separation_J_per_m2": 3.25, "shortest_distance_across_A": 2.55, "contact_potential_eV": 0.25}, "standard_errors": {}, "definitions": {"work_of_separation_J_per_m2": "The energy to part the interface into two relaxed slabs, with the film still strained.", "shortest_distance_across_A": "The shortest distance between an atom of the substrate and one of the film.", "contact_potential_eV": "The film's work function less the substrate's, on the bare faces that join."}, "search": ["the learned potential PET-MAD, with D3's dispersion, relaxed 30 placings of 3 pairs of endings, and has a work of separation of 3.33 J/m² for this one", "Hf₃Si₂ ends, before relaxing and in one cell of its face, in Hf, Hf₂ at 0.8 Å, Hf at 1.5 Å, Si at 2.0 Å", "As ends, before relaxing and in one cell of its face, in As, As at 1.3 Å"], "other_endings": ["in the same DFT with Hf₃Si₂ ending in Si, Hf at 0.5 Å, Hf₂ at 1.2 Å, Hf at 2.0 Å, which ranks 1.10 J/m² behind: contact potential −0.02 eV and work of separation 2.20 J/m²"], "bonding": "shortest distance across 2.55 Å (As–Hf, the film's atom first); contacts within 1.17 times their covalent radii and 0.7 Å of both atoms' shortest: As–Hf 33.3 per nm² at 2.55–3.13 Å", "structure": {"cell_A": [[3.644, 0.0, 0.0], [0.0, 19.761, 0.0], [0.0, 0.0, 43.2]], "symbols": "Si Hf Hf Si Si Si Hf Hf Hf Hf Si Hf Hf Si Si Si Hf Hf Hf Hf Si Hf Hf Si Si Si Hf Hf Hf Hf Si Hf Hf Si Si Si Hf Hf Hf Hf Si Hf Hf Si Si Si Hf Hf Hf Hf Si Hf Hf Si Si Si Hf Hf Hf Hf As As As As As As As As As As As As As As As As As As As As As As As As As As As As As As As As As As As As As As As As As As As As As As As As", "substrate_atoms": 60, "positions_from_the_learned_potential_A": [[0.0, 2.47, 7.2], [1.82, 4.18, 8.3], [1.82, 0.76, 8.3], [3.64, 6.21, 8.35], [0.0, 8.61, 8.34], [3.64, 2.47, 9.55], [1.82, 7.41, 10.0], [3.64, 0.0, 10.79], [3.64, 4.94, 10.79], [1.82, 2.47, 11.53], [0.0, 7.41, 12.03], [1.82, 9.12, 13.24], [1.82, 5.7, 13.24], [0.0, 1.25, 13.24], [0.0, 3.69, 13.24], [0.0, 7.41, 14.46], [1.82, 2.47, 14.95], [0.0, 4.94, 15.71], [0.0, 0.0, 15.71], [1.82, 7.41, 16.44], [0.0, 2.47, 16.95], [1.82, 4.2, 18.19], [1.82, 0.75, 18.2], [0.0, 6.18, 18.16], [0.0, 8.64, 18.14], [0.0, 2.5, 19.38], [1.82, 7.42, 19.78], [3.64, 0.0, 20.69], [3.64, 4.99, 20.69], [1.82, 2.38, 21.24], [0.0, 12.35, 7.2], [1.82, 14.06, 8.3], [1.82, 10.64, 8.3], [3.64, 16.09, 8.35], [0.0, 18.49, 8.34], [3.64, 12.35, 9.55], [1.82, 17.29, 10.0], [3.64, 9.88, 10.79], [3.64, 14.82, 10.79], [1.82, 12.35, 11.53], [0.0, 17.29, 12.03], [1.82, 19.0, 13.24], [1.82, 15.58, 13.24], [0.0, 11.13, 13.24], [0.0, 13.57, 13.24], [0.0, 17.29, 14.46], [1.82, 12.35, 14.95], [0.0, 14.82, 15.71], [0.0, 9.88, 15.71], [1.82, 17.29, 16.46], [0.0, 12.36, 16.94], [1.82, 14.07, 18.19], [1.82, 10.63, 18.15], [0.0, 16.05, 18.17], [0.0, 18.52, 18.18], [0.0, 12.35, 19.35], [1.82, 17.26, 19.81], [3.64, 9.9, 20.6], [3.64, 14.76, 20.68], [1.82, 12.24, 21.27], [0.0, 2.08, 36.0], [1.83, 0.97, 34.69], [0.0, 19.51, 32.06], [0.0, 1.93, 30.76], [1.82, 0.84, 28.39], [3.64, 19.49, 27.08], [3.64, 1.67, 23.33], [1.82, 0.02, 22.91], [1.83, 18.55, 36.0], [0.01, 17.43, 34.69], [1.82, 16.22, 32.06], [1.82, 18.4, 30.76], [3.64, 17.31, 28.39], [1.82, 16.17, 27.06], [0.01, 17.44, 24.16], [0.0, 17.27, 21.76], [0.0, 15.25, 36.0], [1.83, 14.14, 34.69], [0.0, 12.93, 32.06], [0.0, 15.11, 30.76], [1.82, 14.01, 28.39], [0.0, 12.89, 27.09], [3.64, 15.1, 24.49], [1.81, 14.48, 22.76], [1.83, 11.96, 36.0], [0.01, 10.85, 34.69], [1.82, 9.63, 32.06], [1.82, 11.81, 30.76], [3.64, 10.72, 28.39], [1.82, 9.61, 27.07], [1.82, 12.17, 24.08], [3.64, 10.82, 23.12], [0.0, 8.66, 36.0], [1.83, 7.55, 34.69], [0.0, 6.34, 32.06], [0.0, 8.52, 30.76], [1.82, 7.43, 28.39], [0.0, 6.31, 27.11], [0.0, 7.53, 24.13], [0.0, 7.5, 21.73], [1.83, 5.37, 36.0], [0.01, 4.26, 34.69], [1.82, 3.05, 32.06], [1.82, 5.23, 30.76], [3.64, 4.13, 28.39], [1.82, 3.02, 27.07], [0.0, 5.14, 24.31], [1.82, 4.5, 22.73]], "relaxed_positions_A": [[0.0, 2.47, 7.2], [1.82, 4.18, 8.3], [1.82, 0.76, 8.3], [3.64, 6.21, 8.35], [0.0, 8.61, 8.34], [3.64, 2.47, 9.55], [1.82, 7.41, 10.0], [3.64, 0.0, 10.79], [3.64, 4.94, 10.79], [1.82, 2.47, 11.53], [0.0, 7.41, 12.03], [1.82, 9.12, 13.24], [1.82, 5.7, 13.24], [0.0, 1.25, 13.24], [0.0, 3.69, 13.24], [0.0, 7.41, 14.46], [1.82, 2.47, 14.95], [0.0, 4.94, 15.71], [0.0, 0.0, 15.71], [1.82, 7.4, 16.46], [0.0, 2.47, 16.96], [1.82, 4.19, 18.2], [1.82, 0.75, 18.2], [0.0, 6.17, 18.18], [0.0, 8.63, 18.16], [0.0, 2.49, 19.41], [1.82, 7.43, 19.82], [3.64, -0.0, 20.7], [3.64, 5.01, 20.72], [1.82, 2.41, 21.3], [0.0, 12.35, 7.2], [1.82, 14.06, 8.3], [1.82, 10.64, 8.3], [3.64, 16.09, 8.35], [0.0, 18.49, 8.34], [3.64, 12.35, 9.55], [1.82, 17.29, 10.0], [3.64, 9.88, 10.79], [3.64, 14.82, 10.79], [1.82, 12.35, 11.53], [0.0, 17.29, 12.03], [1.82, 19.0, 13.24], [1.82, 15.58, 13.24], [0.0, 11.13, 13.24], [0.0, 13.57, 13.24], [0.0, 17.29, 14.46], [1.82, 12.35, 14.95], [0.0, 14.82, 15.71], [0.0, 9.88, 15.71], [1.82, 17.29, 16.48], [0.0, 12.35, 16.95], [1.82, 14.07, 18.22], [1.82, 10.64, 18.17], [0.0, 16.05, 18.19], [0.0, 18.52, 18.2], [0.0, 12.36, 19.39], [1.82, 17.26, 19.84], [3.64, 9.9, 20.6], [3.64, 14.77, 20.72], [1.82, 12.23, 21.36], [0.0, 2.08, 35.99], [1.83, 0.96, 34.68], [0.0, 19.51, 32.05], [0.0, 1.93, 30.75], [1.82, 0.84, 28.38], [3.64, 19.48, 27.07], [3.64, 1.68, 23.35], [1.82, -0.0, 22.87], [1.83, 18.54, 35.99], [0.01, 17.43, 34.68], [1.82, 16.22, 32.05], [1.82, 18.4, 30.75], [3.64, 17.3, 28.38], [1.82, 16.16, 27.04], [-0.0, 17.42, 24.23], [0.0, 17.25, 21.81], [0.0, 15.25, 35.99], [1.83, 14.14, 34.68], [0.0, 12.93, 32.05], [0.0, 15.1, 30.75], [1.82, 14.01, 28.38], [-0.0, 12.89, 27.08], [3.64, 15.09, 24.63], [1.82, 14.42, 22.87], [1.83, 11.96, 35.99], [0.01, 10.84, 34.68], [1.82, 9.63, 32.05], [1.82, 11.81, 30.75], [3.64, 10.72, 28.38], [1.82, 9.6, 27.06], [1.82, 12.18, 24.16], [3.64, 10.8, 23.14], [0.0, 8.66, 35.99], [1.83, 7.55, 34.68], [0.0, 6.34, 32.05], [0.0, 8.52, 30.75], [1.82, 7.42, 28.38], [-0.0, 6.31, 27.09], [0.0, 7.59, 24.19], [-0.0, 7.55, 21.79], [1.83, 5.37, 35.99], [0.01, 4.26, 34.68], [1.82, 3.04, 32.05], [1.82, 5.22, 30.75], [3.64, 4.13, 28.38], [1.82, 3.02, 27.06], [0.0, 5.18, 24.34], [1.82, 4.48, 22.79]], "largest_force_eV_per_A": 0.026}, "notes_on_the_results": {"known_limit": "The crystals have begun to react or mix, which the values include, where atoms have lost at least half of their shortest bonds to their own crystal and are bonded to the other: 2 As of As (from As to Hf). Where a line on other endings gives only their values, their warnings weren't printed. Such an ending may have a field, charge in its bands, next to no gap or rearranged atoms, as about half of those in a test of junctions did.", "warnings": ["The interface has rearranged, moving an atom of As in As by 2.4 Å. The work includes that, and another search could end elsewhere."]}, "run_times": ["structure search with the learned potential PET-MAD and D3 (108 atoms): 248 s on 16 vCPUs (AMD EPYC).", "r²SCAN+rVV10 relaxation of a slab in our DFT code, 5 runs (48 to 108 atoms): 60 to 1,125 s each on 16 vCPUs (AMD EPYC, Intel Xeon).", "r²SCAN+rVV10 single point of a slab in our DFT code, 5 runs (48 to 108 atoms): 61 to 354 s each on 16 vCPUs (AMD EPYC, Intel Xeon)."]}